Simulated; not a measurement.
{"formula": "Ag8GeS6", "space_group": "Pna2_1", "property": "the gap and the moments in a hybrid functional", "method": {"name": "a hybrid functional, starting from the crystal as relaxed in r²SCAN", "program": "dft", "settings": {"hybrid": "r2SCANh"}, "run_in": "r²SCANh", "as_run": ["The DFT code calculated the crystal as relaxed in r²SCAN, with no atom moved, in r²SCANh, which has 10% exact exchange at every range, with the rest of exchange and correlation from r²SCAN."], "in_general": "Bands and any moments are made self-consistent in the hybrid from the ground state's magnetic order, with atoms held and without spin–orbit coupling. The less a crystal screens, the more exact exchange it needs. In our tests against 125 nonmagnetic solids' measured gaps, HSE06 was mostly nearer where PBE0 gave under 5 eV, which averaged 0.5 too wide. PBE0 was nearer above. Beyond 6.5 eV both fell short. The DFT code gives the levels and the moments, and our own scripts find the band edges among them."}, "notes": ["The DFT code calculated the crystal as relaxed in r²SCAN, with no atom moved, in r²SCANh, which has 10% exact exchange at every range, with the rest of exchange and correlation from r²SCAN."], "structure": {"cell": {"a": 15.187, "b": 7.489, "c": 10.618}, "sites": [["Ag", "4a", 0.0137, 0.0175, 0], ["Ag", "4a", 0.059, 0.2337, 0.2236], ["Ag", "4a", 0.0683, 0.5725, 0.9048], ["Ag", "4a", 0.0911, 0.6064, 0.5825], ["Ag", "4a", 0.1324, 0.2698, 0.7582], ["Ag", "4a", 0.2234, 0.0057, 0.9714], ["Ag", "4a", 0.2305, 0.8765, 0.5755], ["Ag", "4a", 0.2407, 0.6353, 0.7945], ["Ge", "4a", 0.1234, 0.7317, 0.2372], ["S", "4a", 0.004, 0.7274, 0.1164], ["S", "4a", 0.1139, 0.8259, 0.7549], ["S", "4a", 0.1204, 0.2709, -0.0056], ["S", "4a", 0.1217, 0.4942, 0.3631], ["S", "4a", 0.1276, 0.9727, 0.3612], ["S", "4a", 0.2402, 0.7286, 0.1125]], "relaxed_in": "r²SCAN", "starting_structure": "a measured one from the Crystallography Open Database"}, "values": {"band_gap_by_r²SCANh_in_eV": 1.54}, "notes_on_the_results": {"notes": ["Band gap (r²SCANh): 1.54 eV, direct, at Γ. r²SCAN's own gap is 0.95 eV, and direct."]}, "run_times": {"this_calculation": ["r²SCANh single point (60 atoms, 4 k-points): 36 s on 32 vCPUs (AMD EPYC)."]}}